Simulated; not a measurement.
{"formula": "Cs5AuP2", "space_group": "P6_3/mmc", "property": "Mössbauer parameters", "of": {"nucleus": "197Au"}, "method": {"name": "r²SCAN+rVV10", "program": "dft", "known_error": "Those of linear gold(I) were 11 to 38% too small, and those of square-planar gold(III) up to 1.9 mm/s off, most of all where the measured one is near zero."}, "notes": ["Spin–orbit coupling is left out, which can move the gradients at and beside Au. In our tests it moved some heavy elements' by next to nothing, and Bi's in Bi₂Se₃ by over half.", "The line was fitted to shifts from −1.47 to +2.45 mm/s, so one outside that range may be further off."], "caution": "The crystal's structure or ground state is in some doubt; see the notes after the results.", "structure": {"cell": {"a": 6.103, "c": 19.54}, "sites": [["Cs", "2c", "1/3", "2/3", 0.25], ["Cs", "4e", 0, 0, 0.1491], ["Cs", "4f", "1/3", "2/3", 0.0491], ["Au", "2d", "1/3", "2/3", 0.75], ["P", "4f", "1/3", "2/3", 0.6273]], "relaxed_in": "r²SCAN+rVV10", "starting_structure": "a calculated one, made by putting other elements into a structure from the Materials Project or the Crystallography Open Database and relaxing it with the learned potential PET-OMat"}, "values": {"sites": {"Au": {"isomer_shift_mm_per_s": null, "quadrupole_splitting_mm_per_s": -6.74, "Vzz_1e21_V_per_m2": -63.5, "asymmetry": 0, "Vzz_axis": "along c (towards a neighbouring P)"}}}, "ground_state": {"method": "r²SCAN+rVV10", "program": "dft", "energy_above_hull_meV_per_atom": 5, "magnetic_order": "none"}, "notes_on_the_results": {"notes": ["The parameters are for atoms at rest. Velocities are for the γ ray of 77.3 keV. The splitting has the sign of eQVzz, for the ground level's tabulated quadrupole moment Q of +547 mb (Stone, IAEA, INDC(NDS)-0833, 2021).", "At Au the isomer shift comes out as +4.76 mm/s.", "By Löwdin's projections in the DFT code, Au's d orbitals hold 9.61 electrons, and dxy + dx²−y² − (dxz + dyz)/2 − dz² is +0.18, with z along the axis of Vzz. These counts move charge from anions to cations, so they compare only between sites with like neighbours, and to about 0.03 electron. A positive imbalance makes Vzz more positive, but uneven p orbitals, which aren't counted, often outweigh it.", "The isomer shift is against a source in Pt, from the density at the nucleus by a straight line that is fitted to the measured shifts of 12 sites. It misses those by nearly a fifth of their range, so the shift isn't given as a value.", "The remaining notes are on the crystal's structure and ground state.", "The crystal lies 5 meV per atom above another structure of this formula, one from our own calculations in space group R-3m.", "In r²SCAN+rVV10, a gap as narrow as this crystal's is often half the real one, or less."]}, "run_times": {"this_property": ["r²SCAN+rVV10 single point with electric field gradients (16 atoms, 72 k-points): 17 s on 4 vCPUs (Intel Xeon).", "r²SCAN+rVV10 single point (16 atoms, 72 k-points): 31 s on 4 vCPUs (AMD EPYC).", "Together these used 3.2 vCPU-minutes."]}}